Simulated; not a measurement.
{"formula": "NaCa2MnBr8", "space_group": "P2/m", "property": "refractive index and optical absorption", "method": {"name": "r²SCAN+U+rVV10 by independent particles, moved to HSE06's gap, without excitons, local fields, phonons or spin–orbit coupling", "program": "dft", "known_error": "We have no test on magnets, and in our tests on 54 other crystals with direct gaps over 1.2 eV, it missed the refractive index measured below the gap by 3% on average."}, "notes": ["HSE06 can hold up moments and open a false gap in a compound that is really a metal, as many with one d electron or a mixed valence are.", "The onsets share the error of HSE06's gap. We have no test on such magnets, and in our tests on 44 magnetic insulators of 3d metals HSE06 missed the measured gap by 0.7 eV on average.", "The remaining notes are on the crystal's structure and ground state.", "In our tests on five chlorides and bromides, the gap in r²SCAN with a U was up to 1.5 eV too narrow.", "r²SCAN+U+rVV10 can choose the wrong magnetic order, or give one to a crystal that really has none."], "caution": "Some of these results are doubtful; see the notes after them.", "structure": {"cell": {"a": 6.29, "b": 8.291, "c": 6.89, "beta": 91.66}, "sites": [["Na", "1a", 0, 0, 0], ["Ca", "2l", 0.5, 0.2563, 0.5], ["Mn", "1b", 0, 0.5, 0], ["Br", "2m", 0.2724, 0, 0.6711], ["Br", "2n", 0.2395, 0.5, 0.6631], ["Br", "4o", 0.236, 0.2835, 0.1387]], "relaxed_in": "r²SCAN+U+rVV10 (U = 1.7 eV on Mn)", "starting_structure": "a calculated one from the Alexandria database"}, "values": {"refractive_index_at_long_wavelengths": 2.05, "electronic_permittivity": 4.22, "refractive_index_at_589_nm": 1.88, "refractive_index_at_589_nm_by_polarisation": {"along a": 1.74, "along c": 1.87, "along b": 2.03}, "birefringence_at_long_wavelengths": 0.37, "birefringence_at_589_nm": 0.289, "abbe_number": null, "onset_of_direct_absorption_at_1_per_μm_eV": 1.25, "onset_above_band_gap_eV": 0.09, "onset_of_direct_absorption_at_10_per_μm_eV": 1.52, "direct_absorption_at_589_nm_per_μm": 6.0, "efficiency_of_an_ideal_solar_cell_0.5_μm_thick_by_direct_absorption_percent": 28.4}, "ground_state": {"method": "r²SCAN+U+rVV10", "program": "dft", "energy_above_hull_meV_per_atom": 71, "magnetic_order": "antiferromagnetic", "kind_of_order_is_decided_in_this_method": false}, "notes_on_the_results": {"notes": ["Every transition is moved up by 0.75 eV, which makes the least direct gap 1.24 eV, as in HSE06. The band gap in HSE06 is 1.17 eV, and without phonons nothing is absorbed between the two.", "The transition across r²SCAN+U+rVV10's least direct gap is forbidden or nearly so: its Kane energy 2|p|²/m is under 0.01 eV. No transition at that point up to 3.0 eV higher has a mean Kane energy of 1 eV.", "Some polarisation reaches 1 per μm at 1.24 eV, and at 1.55 eV all of them do, a spread of 0.31 eV. The first polarisation lies along b and the last at 21° from c, 90° apart. In between, the strongest absorption falls back to 1.3 per μm, at 1.46 eV.", "Up to 8 eV, the mean ε₂, smoothed by 0.1 eV, has 5 peaks, of which the lowest in energy and the most prominent are 3.7 at 1.6 eV, 1.6 at 3.8 eV, 1.2 at 4.9 eV and 4.1 at 7.2 eV.", "Light of 589 nm lies above the direct gap, so the index there is the real part of a complex one, which we haven't tested and which can change fast with the wavelength. The mean index rises by 0.1691 from 656 to 486 nm, for an Abbe number of 5.2, which doesn't count, since the crystal absorbs at or near those wavelengths.", "Sunlight (AM1.5G) offers 41.6 mA/cm² above the band gap of 1.17 eV, of which a film 500 nm thick on a mirror, with no reflection at its front, absorbs 35.5 by direct transitions. With only the radiative loss of a perfect absorber with that gap, a film's efficiency would be 28.4%. That is as uncertain as the absorption near the edge.", "The shift exceeds the gap that it corrects, so the strength of the absorption near the edge is uncertain. Where that absorption is strong, the index is uncertain too, even at long wavelengths. In a magnet one shift for all transitions is crude, and those within an ion's own shell, which colour many such crystals, are missing.", "The remaining notes are on the crystal's structure and ground state.", "The magnetic order is undecided, since the lowest states are too close to rank with confidence.", "The gap depends on the order: in r²SCAN+U+rVV10 and on the same k-points, another state, with a net moment of 4.0 μB per formula unit, has a gap that is 0.10 eV narrower."]}, "run_times": {"this_property": ["HSE06 single point with band energies (24 atoms, 18 k-points, bands at 10 k-points, spin-polarised): 58 s on 32 vCPUs (Intel Xeon).", "r²SCAN+U+rVV10 single point with independent-particle optics (24 atoms, 60 k-points, 30-point k-mesh for the optics, 256 bands, k·p interpolation between the k-points, spin-polarised): 2.2 min on 16 vCPUs (Intel Xeon).", "r²SCAN+U+rVV10 single point with independent-particle optics (24 atoms, 60 k-points, 1 k-point for the optics, 61 empty bands, spin-polarised): 91 s on 16 vCPUs (Intel Xeon).", "Together these used 90 vCPU-minutes."]}}